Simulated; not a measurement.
{"property": "core-level binding energies and their shifts (XPS)", "surface": "α-cristobalite SiO₂(101) with 4.9 single silanols per nm²", "species": "What this step leaves on the surface.", "step": "Oxidant's insertion, on α-cristobalite SiO₂(101) with 4.9 single silanols per nm²: first Hf(NEtMe)₄ binds at O–H and loses NEtMe as HNEtMe; and in this step O₃ enters a C–H bond of the grafted group's NEtMe", "equation": "O–Hf(NEtMe)₃* + O₃ → O–Hf(NEtMe)₂(NMeCHMe–OOOH)*", "notation": "A star marks what is bound to the surface. The atoms before a grafted atom count the surface's hydrogens that its ligands have taken, and it may be bonded to more. NEtMe is ethylmethylamido.", "molecules": ["Hf(NEtMe)₄, tetrakis(ethylmethylamido)hafnium (TEMAH)", "O₃, ozone"], "structure_from": "r²SCAN+rVV10 in our DFT code relaxed it, after a search with a learned potential. Nothing here shows that the step occurs, and the product may have lower forms.", "series": ["Core levels after a step on several surfaces: first Hf(NEtMe)₄ binds at X–H and loses NEtMe as HNEtMe; and in this step O₃ enters a C–H bond of the grafted group's NEtMe, changing the surface", "Core levels after a step on α-cristobalite SiO₂(101) with 4.9 single silanols per nm²: first M(NEtMe)₄ binds at O–H and loses NEtMe as HNEtMe; and in this step O₃ enters a C–H bond of the grafted group's NEtMe, changing the central atom M", "Core levels after a step on α-cristobalite SiO₂(101) with 4.9 single silanols per nm²: first HfL₄ binds at O–H and loses L as HL; and in this step O₃ enters a C–H bond of the grafted group's L, changing the ligand L"], "slab": "The slab was cut from the bulk crystal, with two sheets of tetrahedra. Its lowest layers are held at the bulk's places, and their cut bonds are capped with H. Its top was annealed with the learned potential PET-MAD-S 1.6, and r²SCAN+rVV10 then chose among several forms. Here its cell has 67 O, 32 Si, 39 H, Hf, 9 C and 3 N in all, on 1.63 nm², which makes 0.61 of the added species per nm².", "definition": "A binding energy is the energy that takes one electron out of that atom's core shell, with the other electrons relaxed and the nuclei held, as in the main line of an X-ray photoelectron spectrum (XPS). It counts from the clean face's vacuum level, with the substrate's own lines held where they are on the clean face, as spectra are aligned in practice. A measured spectrum counts from the sample's Fermi level, and so lies several eV lower, so it's the distances between the lines here, the substrate's included, that compare with one. A shift is this line less the other, so that a positive one is a higher binding energy. Its initial-state part is the change in the depth of the shell's Kohn–Sham level without a hole, and its final-state part is the rest, which is negative where the hole is better screened. Satellites, multiplets and vibrations are left out.", "method": "Plane-wave PAW DFT in VASP 6.6.1, in r²SCAN, HSE06 and PBEsol, all on that one structure, with a cutoff of 450 eV, real-space projectors, Gaussian smearing of 0.05 eV, the Γ point, and the Coulomb kernel cut off across the vacuum. The PAW files are O, Si_GW, H, Hf_sv_GW, C and N_GW. Each energy is the difference of two self-consistent total energies, with and without the hole (ΔSCF). The hole is spherical and has no spin, and the rest of the core is frozen. The runs have no spin. The electron leaves the slab. Our own classical correction turns the thin slab, with a hole in every cell, into a thick solid with one hole. It treats the hole as a charge in a layered dielectric (after Komsa and Pasquarello, Phys. Rev. Lett. 110, 095505, 2013), whose permittivity is the slab's own answer to a field in r²SCAN. With a hole the bands' fillings are held, with few or no empty bands, so VASP's warnings of too few bands and of their order are expected. The energy is minimised until a step gains under 3 meV, or for at most 16 steps (twice, if those still gain over 30), in PBEsol from the ground state's orbitals, and then in each other functional from the last one's. That aims at the state which grows out of the ground state, though where the hole pulls an empty level down, electrons can drift into it. Charges are Bader's, from critic2, and count the hole's own. They're only a rough guide to a shift, since a hole makes its atom's basin swell, and the border between two atoms of one element moves easily. So a species' gain of Bader electrons overstates what the hole draws from the slab, most of all where its atom is bonded to the surface. A bond here is a distance within about 0.4 Å of the sum of two covalent radii.", "scale": "The calculation gives only differences, so each functional is made to match one measured line of each element, which no shift depends on: Hf 4f7/2 at 14.2 eV from the Fermi level in hafnium (as given by the X-Ray Data Booklet), with HSE06 made to match r²SCAN on HfCl4 gas instead; O 1s at 539.9 eV in H2O gas (as given by Ozaki et al., 2016); N 1s at 405.52 eV in NH3 gas (as given by Jana and Herbert, 2023); C 1s at 290.84 eV in CH4 gas (as given by Wang and Chong, 2025); Si 2p3/2 at 107.1 eV in SiH4 gas (our estimate from the 107.3 eV that Ozaki et al., 2016 give for Si 2p, which we take for the doublet's centre). ", "known_errors": "Our lab check was on OH, water and small molecules on oxides, half of them on TiO₂. r²SCAN missed 14 measured shifts between two lines of one element in one sample by 0.30 eV on average, or 11% of their mean size (HSE06 by 0.31 eV and PBEsol by 0.29 eV), and by 1.1 at most, and had the right sign in 14 of the 14 of 0.2 eV or more. It missed 4 distances between lines of unlike elements by 0.34 eV on average, or 0.16% (HSE06 by 0.26 eV and PBEsol by 0.53 eV), and by 0.5 at most. That met our own marks. It had no case like this one, with such a species on this sort of substrate, so these values' errors may be larger. A transition metal's own line in a compound is less sure: r²SCAN missed 6 measured shifts of Ti, Cr, Fe and Co between gases by 0.45 eV on average, or 18% (HSE06 by 0.30 eV). The scale of Hf is set in a metallic crystal, and carries over to other materials less well. On such scales r²SCAN's binding energies of gases were off from measurements by -0.1 to +0.1 eV for Sn, -1.2 to -0.3 eV for Ti, -1.1 to -0.3 eV for Cr, +0.3 to +0.4 eV for Fe and +0.2 to +0.9 eV for Co (at most 0.3%), and no other element was tested. A distance between such a line and another element's has that error too, and shifts between like compounds should be surer. On the molecules by which we chose the PAW files, r²SCAN's shifts differed on average from those of all-electron PySCF, whose whole core relaxes, by 0.04 eV for Hf (2%; 3 molecules; 0.25 eV in the final-state part alone), 0.03 eV for O (2%; 8 molecules; 0.05 eV in the final-state part alone), 0.04 eV for N (1%; 8 molecules; 0.02 eV in the final-state part alone), 0.05 eV for C (1%; 10 molecules; 0.03 eV in the final-state part alone) and 0.18 eV for Si (7%; 6 molecules; 0.11 eV in the final-state part alone). In tests on a few insulators and semiconductors, a line moved by 0.03 eV on average and 0.16 at most with the holes twice as far apart, at the same coverage (21 holes, in PBEsol); by 0.03 eV on average and 0.10 at most with a thicker slab (9 holes, in PBEsol); by 0.01 eV on average and 0.08 at most with a finer k-mesh (15 holes, in PBEsol); by 0.03 eV on average and 0.13 at most with a cutoff of 600 eV and exact projectors (9 holes, in r²SCAN). Between our thin slabs of one compound, the distance of the substrate's own lines from each other varies by up to about 0.4 eV (0.7 in SrTiO₃). No shift of a surface species from a free molecule was checked against measurements, and such a one also has the error of the face's vacuum level. The lines are for this coverage, and include the field of the species in the other cells. In three PBEsol tests outside metals, a quarter of the coverage moved a line by 0.14 to 0.37 eV, or 14 to 27% of the species' change to the vacuum level. A line also depends on its structure: bonds 0.02 Å shorter moved one molecule's Hf 4f by 0.22 eV.", "not_calculated": "The lines of 1 further sort of atom in or beside the species.", "substrate": {"about": "Its own lines are of a hole on one atom near the clean slab's middle, which is only 4 Å under its outermost atoms, moved by their initial-state shifts to the mean of that element's atoms there.", "binding_energy_eV": {"Si 2p3/2": {"r²SCAN": 108.64, "HSE06": 108.69, "PBEsol": 108.4}, "O 1s": {"r²SCAN": 537.97, "HSE06": 537.95, "PBEsol": 537.94}}, "electronic_permittivity_in_the_slab's_middle_in_r²SCAN": 2.2, "change_of_the_vacuum_level_from_the_clean_face's_in_r²SCAN_eV": -0.43}, "lines": [{"line": "Hf 4f7/2", "atom": "Hf1", "which_is": "Hf in C9H24HfN3O3, bonded to 3 N, and to 2 O of the surface", "atoms_like_it_with_itself": 1, "bond_lengths_ang": {"N": [2.03, 2.04, 2.11], "surface O": [2.01, 2.49]}, "height_over_the_clean_face's_outermost_heavy_atom_ang": 1.4, "binding_energy_eV": {"r²SCAN": 20.97, "HSE06": 20.98, "PBEsol": 20.65}, "shifts": [{"from": "free Hf(NEtMe)4's Hf bonded to 4 N", "eV": {"r²SCAN": 0.83, "HSE06": 0.86, "PBEsol": 0.78}, "initial-state_part_in_r²SCAN_eV": 1.26, "final-state_part_in_r²SCAN_eV": -0.43}], "in_r²SCAN": {"bader_charge_without_and_with_the_hole_e": [2.44, 2.47], "species'_gain_of_bader_electrons_with_the_hole": 0.2, "correction_for_the_hole's_images_already_included_eV": 2.25}}, {"line": "O 1s", "atom": "O2", "which_is": "O in C9H24HfN3O3, bonded to O and C", "atoms_like_it_with_itself": 1, "bond_lengths_ang": {"O": [1.5], "C": [1.52]}, "hydrogen_bonds": ["accepted from O, 1.74 Å from the H", "accepted from O, 1.77 Å from the H"], "height_over_the_clean_face's_outermost_heavy_atom_ang": 1.3, "doubt": "Its energy was slow to settle, probably as electrons drifted into a level that the hole pulls down. So every functional's value may include some or all of that transfer, and a measured line may be split, or lie higher. ", "binding_energy_eV": {"r²SCAN": 538.19, "HSE06": 538.52, "PBEsol": 538.4}, "shifts": [{"from": "the substrate's own line", "eV": {"r²SCAN": 0.22, "HSE06": 0.56, "PBEsol": 0.46}, "initial-state_part_in_r²SCAN_eV": 1.64, "final-state_part_in_r²SCAN_eV": -1.42}, {"from": "free O3's O bonded to O", "eV": {"r²SCAN": -3.56, "HSE06": -3.24, "PBEsol": -3.37}, "initial-state_part_in_r²SCAN_eV": -0.94, "final-state_part_in_r²SCAN_eV": -2.62}], "in_r²SCAN": {"bader_charge_without_and_with_the_hole_e": [-0.59, -0.4], "species'_gain_of_bader_electrons_with_the_hole": 0.12, "correction_for_the_hole's_images_already_included_eV": 2.24}}, {"line": "N 1s", "atom": "N3", "which_is": "N in C9H24HfN3O3, bonded to 2 C and Hf", "atoms_like_it_with_itself": 3, "bond_lengths_ang": {"C": [1.45, 1.45], "Hf": [2.04]}, "height_over_the_clean_face's_outermost_heavy_atom_ang": 2.4, "binding_energy_eV": {"r²SCAN": 402.89, "HSE06": 402.93, "PBEsol": 403.07}, "shifts": [{"from": "free Hf(NEtMe)4's N bonded to 2 C and Hf", "eV": {"r²SCAN": 0.14, "HSE06": 0.12, "PBEsol": 0.13}, "initial-state_part_in_r²SCAN_eV": 0.65, "final-state_part_in_r²SCAN_eV": -0.51}], "in_r²SCAN": {"bader_charge_without_and_with_the_hole_e": [-1.29, -1.2], "species'_gain_of_bader_electrons_with_the_hole": 0.11, "range_of_the_like_atoms'_initial-state_shifts_from_this_one_eV": [-0.24, 0.13], "correction_for_the_hole's_images_already_included_eV": 2.27}}, {"line": "C 1s", "atom": "C4", "which_is": "C in C9H24HfN3O3, bonded to 3 H and N", "atoms_like_it_with_itself": 3, "bond_lengths_ang": {"H": [1.09, 1.1, 1.1], "N": [1.45]}, "height_over_the_clean_face's_outermost_heavy_atom_ang": 3.2, "binding_energy_eV": {"r²SCAN": 290.8, "HSE06": 290.81, "PBEsol": 290.76}, "shifts": [{"from": "free Hf(NEtMe)4's C bonded to 3 H and N (the mean of 4 such atoms, at 290.79 eV in r²SCAN, which lie from 290.73 to 290.92)", "eV": {"r²SCAN": 0.01, "HSE06": 0.0, "PBEsol": 0.0}, "initial-state_part_in_r²SCAN_eV": 0.44, "final-state_part_in_r²SCAN_eV": -0.43}], "in_r²SCAN": {"bader_charge_without_and_with_the_hole_e": [0.41, -0.76], "species'_gain_of_bader_electrons_with_the_hole": 0.08, "range_of_the_like_atoms'_initial-state_shifts_from_this_one_eV": [-0.34, 0.06], "correction_for_the_hole's_images_already_included_eV": 2.33}}, {"line": "O 1s", "atom": "O5", "which_is": "O in C9H24HfN3O3, bonded to H and O", "atoms_like_it_with_itself": 1, "bond_lengths_ang": {"H": [0.98], "O": [1.39]}, "height_over_the_clean_face's_outermost_heavy_atom_ang": 2.2, "doubt": "Its energy was slow to settle, probably as electrons drifted into a level that the hole pulls down. So every functional's value may include some or all of that transfer, and a measured line may be split, or lie higher. ", "binding_energy_eV": {"r²SCAN": 539.7, "HSE06": 540.0, "PBEsol": 539.6}, "shifts": [{"from": "the substrate's own line", "eV": {"r²SCAN": 1.73, "HSE06": 2.05, "PBEsol": 1.65}, "initial-state_part_in_r²SCAN_eV": 2.08, "final-state_part_in_r²SCAN_eV": -0.35}, {"from": "free O3's O bonded to O", "eV": {"r²SCAN": -2.05, "HSE06": -1.75, "PBEsol": -2.18}, "initial-state_part_in_r²SCAN_eV": -0.5, "final-state_part_in_r²SCAN_eV": -1.55}], "in_r²SCAN": {"bader_charge_without_and_with_the_hole_e": [-0.59, -0.45], "species'_gain_of_bader_electrons_with_the_hole": 0.09, "correction_for_the_hole's_images_already_included_eV": 2.26}}, {"line": "O 1s", "atom": "O6", "which_is": "O in C9H24HfN3O3, bonded to 2 O", "atoms_like_it_with_itself": 1, "bond_lengths_ang": {"O": [1.39, 1.5]}, "height_over_the_clean_face's_outermost_heavy_atom_ang": 2.6, "doubt": "Its energy was slow to settle, probably as electrons drifted into a level that the hole pulls down. So every functional's value may include some or all of that transfer, and a measured line may be split, or lie higher. ", "binding_energy_eV": {"r²SCAN": 539.97, "HSE06": 540.4, "PBEsol": 539.88}, "shifts": [{"from": "the substrate's own line", "eV": {"r²SCAN": 1.99, "HSE06": 2.45, "PBEsol": 1.94}, "initial-state_part_in_r²SCAN_eV": 3.18, "final-state_part_in_r²SCAN_eV": -1.19}, {"from": "free O3's O bonded to 2 O", "eV": {"r²SCAN": -7.33, "HSE06": -7.13, "PBEsol": -7.37}, "initial-state_part_in_r²SCAN_eV": -4.42, "final-state_part_in_r²SCAN_eV": -2.91}], "in_r²SCAN": {"bader_charge_without_and_with_the_hole_e": [-0.07, -0.03], "species'_gain_of_bader_electrons_with_the_hole": 0.1, "correction_for_the_hole's_images_already_included_eV": 2.27}}, {"line": "C 1s", "atom": "C7", "which_is": "C in C9H24HfN3O3, bonded to H, N, C and O", "atoms_like_it_with_itself": 1, "bond_lengths_ang": {"H": [1.1], "N": [1.4], "C": [1.51], "O": [1.52]}, "height_over_the_clean_face's_outermost_heavy_atom_ang": 1.7, "binding_energy_eV": {"r²SCAN": 292.36, "HSE06": 292.55, "PBEsol": 292.3}, "shifts": [{"from": "free Hf(NEtMe)4's C bonded to 2 H, N and C", "eV": {"r²SCAN": 1.54, "HSE06": 1.69, "PBEsol": 1.47}, "initial-state_part_in_r²SCAN_eV": 2.38, "final-state_part_in_r²SCAN_eV": -0.84}], "in_r²SCAN": {"bader_charge_without_and_with_the_hole_e": [0.77, -0.32], "species'_gain_of_bader_electrons_with_the_hole": 0.08, "correction_for_the_hole's_images_already_included_eV": 2.25}}, {"line": "C 1s", "atom": "C8", "which_is": "C in C9H24HfN3O3, bonded to 2 H, N and C", "atoms_like_it_with_itself": 2, "bond_lengths_ang": {"H": [1.1, 1.1], "N": [1.45], "C": [1.52]}, "height_over_the_clean_face's_outermost_heavy_atom_ang": 2.5, "binding_energy_eV": {"r²SCAN": 290.75, "HSE06": 290.78, "PBEsol": 290.75}, "shifts": [{"from": "free Hf(NEtMe)4's C bonded to 2 H, N and C", "eV": {"r²SCAN": -0.07, "HSE06": -0.08, "PBEsol": -0.08}, "initial-state_part_in_r²SCAN_eV": 0.46, "final-state_part_in_r²SCAN_eV": -0.53}], "in_r²SCAN": {"bader_charge_without_and_with_the_hole_e": [0.4, -0.73], "species'_gain_of_bader_electrons_with_the_hole": 0.08, "range_of_the_like_atoms'_initial-state_shifts_from_this_one_eV": [0.0, 0.14], "correction_for_the_hole's_images_already_included_eV": 2.28}}, {"line": "O 1s", "atom": "O9", "which_is": "surface O bonded to H and Si, and to Hf of the species", "atoms_like_it_with_itself": 1, "bond_lengths_ang": {"H": [0.97], "Si": [1.65], "species Hf": [2.49]}, "height_over_the_clean_face's_outermost_heavy_atom_ang": 0.0, "binding_energy_eV": {"r²SCAN": 538.9, "HSE06": 538.9, "PBEsol": 538.79}, "shifts": [{"from": "the substrate's own line", "eV": {"r²SCAN": 0.93, "HSE06": 0.94, "PBEsol": 0.84}, "initial-state_part_in_r²SCAN_eV": 0.81, "final-state_part_in_r²SCAN_eV": 0.12}], "in_r²SCAN": {"bader_charge_without_and_with_the_hole_e": [-1.48, -0.92], "correction_for_the_hole's_images_already_included_eV": 2.12}}, {"line": "O 1s", "atom": "O10", "which_is": "surface O bonded to Si, and to Hf of the species", "atoms_like_it_with_itself": 1, "bond_lengths_ang": {"Si": [1.6], "species Hf": [2.01]}, "height_over_the_clean_face's_outermost_heavy_atom_ang": -0.4, "binding_energy_eV": {"r²SCAN": 536.36, "HSE06": 536.34, "PBEsol": 536.39}, "shifts": [{"from": "the substrate's own line", "eV": {"r²SCAN": -1.61, "HSE06": -1.61, "PBEsol": -1.55}, "initial-state_part_in_r²SCAN_eV": -0.9, "final-state_part_in_r²SCAN_eV": -0.71}], "in_r²SCAN": {"bader_charge_without_and_with_the_hole_e": [-1.49, -0.85], "correction_for_the_hole's_images_already_included_eV": 2.12}}], "agreement_of_the_functionals": {"shifts_whose_sign_they_agree_on": 11, "shifts_whose_sign_they_disagree_on": 0, "other_shifts_within_0.1_eV_of_zero_in_one_or_more": 2, "their_mean_span": "0.21 eV, or 13% of the shifts' mean size"}, "clean_face's_top_atoms'_binding_energies_in_r²SCAN_eV": ["O bonded to H and Si, 0.3 Å deep: 538.52", "O bonded to 2 Si, 1.3 Å deep: 538.13", "O bonded to 2 Si, 1.9 Å deep: 538.04", "O bonded to 2 Si, 2.9 Å deep: 537.98"], "structure": {"about": "In Å, with z along the outward normal. The atoms with lines are numbered, and the rest of the species and the slab's nearest atoms follow.", "cell_ang": [[12.857, 0.0, 0.0], [-2.052, 12.692, 0.0], [0.0, 0.0, 24.0]], "atoms": ["Hf1 0.00 0.00 0.00", "O2 -3.29 1.72 -0.05", "N3 0.91 -1.51 1.02", "C4 2.13 -1.30 1.77", "O5 -3.26 3.85 0.81", "O6 -3.41 2.52 1.22", "C7 -3.07 0.26 0.31", "C8 0.46 -2.89 1.15", "O9 2.06 -0.18 -1.39", "O10 -0.92 -0.38 -1.74", "C -0.16 3.04 2.46", "C 0.84 1.96 2.05", "N 0.90 1.71 0.62", "C 1.59 2.77 -0.09", "H -1.17 2.73 2.19", "H 0.06 3.99 1.98", "H -0.14 3.21 3.54", "H 1.84 2.23 2.42", "H 0.57 1.03 2.57", "H 1.13 3.75 0.07", "H 1.55 2.60 -1.17", "H 2.64 2.83 0.21", "C -4.35 -0.24 0.94", "N -1.86 0.03 0.99", "C -1.95 -0.14 2.43", "H -4.28 -1.32 1.11", "H -5.18 -0.05 0.27", "H -4.55 0.24 1.90", "H -2.99 -0.08 -0.72", "H -2.29 3.93 0.69", "H -0.97 -0.43 2.82", "H -2.65 -0.94 2.71", "H -2.26 0.77 2.96", "C -0.69 -3.23 0.22", "H -0.99 -4.28 0.33", "H -0.39 -3.09 -0.82", "H -1.57 -2.61 0.41", "H 1.30 -3.57 0.94", "H 0.16 -3.09 2.19", "H 2.93 -1.98 1.44", "H 1.98 -1.49 2.85", "H 2.49 -0.27 1.65", "H 2.34 -1.10 -1.26", "Si -1.28 -1.04 -3.15", "Si 2.46 0.53 -2.82", "H -4.55 2.40 -1.04", "H -2.02 2.54 -0.97", "O -1.29 3.13 -1.25", "O 1.17 1.42 -3.19", "O -0.50 -2.45 -3.32", "O -0.81 -0.01 -4.32", "O 2.68 -0.63 -3.92", "O -5.08 2.83 -1.74", "O 3.75 1.48 -2.70", "O -2.85 -1.42 -3.36", "O -1.65 -4.81 -2.71", "O -4.26 0.73 -3.18", "H -4.90 5.31 -1.16", "O 2.61 -3.51 -1.72", "Si -0.61 -4.01 -3.67", "O 0.02 4.77 -2.71", "H 3.51 -3.55 -1.37", "Si -0.04 1.41 -4.28", "O 0.87 -4.62 -3.42", "Si -4.33 -0.83 -3.62", "O 2.55 4.90 -3.39"]}, "run_times": ["the ground state of a slab in VASP, in PBEsol and then r²SCAN and then HSE06, with its answer to a field (151 atoms): 3,210 s on 16 vCPUs (AMD EPYC).", "a core hole of a slab in VASP, in PBEsol and then r²SCAN and then HSE06, 10 runs (151 atoms): 1,215 to 2,452 s each on 16 vCPUs (AMD EPYC, Intel Xeon)."]}